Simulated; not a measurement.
{"formula": "MgCd3O4", "space_group": "P-43m", "property": "lattice thermal conductivity", "of": {"temperature_K": 600}, "method": {"name": "the phonons' Boltzmann equation with three-phonon, four-phonon and isotope scattering, and wave-like tunnelling between branches, on forces from r²SCAN", "program": "The DFT code, phono3py 4.13 and FourPhonon 1.3, with our own scripts for the force constants", "known_error": "In our tests near 300 K, some in PBEsol, crystals that were too anharmonic for this method or had imaginary modes came out at 0.3 to 4 times the measured value."}, "notes": ["Mg and Cd are ordered here on sites with like surroundings, over which a real sample may mix them at random. The conductivity is the ordered model's. Scattering by disorder is left out, so the disordered alloy's may be several times lower, above all where it mixes unlike masses.", "Wavevectors q are in the reciprocal axes of the conventional cell.", "The remaining notes are on the crystal's structure and ground state.", "The gap of an oxide of Zn, Cd, In or tetravalent Sn in r²SCAN is often half the real one."], "caution": "Some of these results are doubtful; see the notes after them.", "structure": {"cell": {"a": 4.938}, "sites": [["Mg", "1a", 0, 0, 0], ["Cd", "3c", 0, 0.5, 0.5], ["O", "4e", 0.2315, 0.2315, 0.2315]], "relaxed_in": "r²SCAN", "starting_structure": "a calculated one from the Alexandria database"}, "values": {"conductivity_W_per_m_K": null}, "ground_state": {"method": "r²SCAN", "program": "dft", "energy_above_hull_meV_per_atom": 110, "magnetic_order": "none"}, "notes_on_the_results": {"notes": ["The conductivity isn't settled, since in displacements as large as thermal motion's at 600 K the cubic forces are 31.9% of the harmonic ones, and we trust force constants of the lattice at rest only up to 30%. Its phonons' widths are on average 3.1% of their frequencies. The fitted force constants give no imaginary phonon.", "The solution itself came to 4.51 W/(m K), as a mean over directions. That and the figures below may be far off, and count as no values. In our tests, crystals that were too anharmonic mostly came out at 0.4 to 0.9 times their measured conductivities, but CuI at 4 times. The force constants were fitted to the forces in 78 randomly displaced supercells, with Born charges found by perturbation theory with r²SCAN.", "The heat capacity is 2.61 MJ/(m³ K). In displacements as large as classical thermal motion's, the cubic forces are 32% of the harmonic ones. The strongest bonds set that figure, which says little of a loosely held atom. Over all the modes, most of which carry little heat, the phonons' widths are on average 3.1% of their frequencies. Four-phonon collisions make 24% of the scattering of those that carry the heat.", "Half of the heat is carried by phonons below 52 cm⁻¹, and nine tenths below 103, in a spectrum that reaches 558 and whose widest gap runs from 168 to 252. Half is carried by free paths of over 21 nm, in modes that hold 1.6% of the heat capacity. Half is carried by phonons that are faster than 2.2 km/s, and half by those that live longer than 8.6 ps. These medians follow whichever modes still carry the heat, so more scattering can raise them.", "By frequency, in steps of 20 cm⁻¹ from zero, the shares of the heat are 9, 23, 29, 18, 9, 6 and 2%, with 4% above 140. By branch, counted from the lowest at each wavevector, the first 6 carry 23, 30, 23, 4, 6 and 4%, and the other 18 together 11%.", "These are the 8 modes with the largest shares of the heat on this mesh of 1,331 wavevectors, each with its number of equivalent wavevectors, its frequency, speed and lifetime, and their joint share: branch 3 at q = (1/11, 1/11, 0), ×12, 42 cm⁻¹, 4.7 km/s, 18 ps, 4.6%; branch 3 at q = (1/11, 0, 0), ×6, 28 cm⁻¹, 4.5 km/s, 29 ps, 4.0%; branch 2 at q = (1/11, 1/11, 0), ×12, 27 cm⁻¹, 2.8 km/s, 43 ps, 4.0%; branch 2 at q = (1/11, 0, 0), ×6, 14 cm⁻¹, 2.3 km/s, 110 ps, 3.8%; branch 1 at q = (1/11, 0, 0), ×6, 14 cm⁻¹, 2.3 km/s, 110 ps, 3.8%; branch 3 at q = (2/11, 1/11, 0), ×24, 64 cm⁻¹, 4.2 km/s, 11 ps, 3.5%; branch 2 at q = (2/11, 1/11, 0), ×24, 37 cm⁻¹, 2.6 km/s, 21 ps, 2.7%; branch 3 at q = (2/11, 1/11, 1/11), ×24, 74 cm⁻¹, 4.2 km/s, 8.1 ps, 2.5%. The modes nearest Γ also stand for the longer waves that the mesh misses, so their shares, and those of the lowest frequencies, depend on the mesh. The four-phonon rates are sampled at random, so the lifetime and share of a mode that is scattered mostly that way can be far off.", "It would be 33% higher without four-phonon scattering, 1% higher with one isotope of each element, and 4% lower by relaxation times, which treat every collision as resisting the flow. Tunnelling between modes gives 7% of it, or 0.30 W/(m K), which is left out of the shares of the heat above. Our own correction for the longest sound waves, which phono3py's mesh samples poorly, gives 9% of the conductivity. In grains of 100 nm, whose walls scatter every phonon, it is 3.39 W/(m K), or 75% as much. Of the heat in those grains, tunnelling aside, half is carried below 58 cm⁻¹ and nine tenths below 112, and the lowest three branches carry 69%. Tunnelling isn't calculated again for the mean values without four-phonon scattering, with one isotope of each element and in grains, but is held at 0.30 W/(m K).", "By the fitted force constants, the lowest optical mode at Γ is 80 cm⁻¹, with 92% of its kinetic energy on Cd; and the lowest mode of the waves that double the cell, at R, is 48 cm⁻¹, with 89% of its kinetic energy on Cd and 11% on O.", "A separate calculation of its harmonic spectrum, by frozen waves, found no imaginary mode at its own wavevectors.", "The remaining notes are on the crystal's structure and ground state.", "Another structure of this formula, one built by analogy with a form of CaCd₃O₄, in space group Cmmm, lies 49 meV per atom below the crystal."]}, "run_times": {"this_property": ["Drawing of randomly displaced supercells: 1 s on 4 vCPUs (AMD EPYC).", "r²SCAN single point, 44 runs: from 9 s (40 atoms, 12 k-points) to 21 s (40 atoms, 24 k-points) on 16 vCPUs (AMD EPYC), summing to 9.5 min.", "r²SCAN single point, 38 runs: from 15 s (24 atoms, 18 k-points) to 31 s (32 atoms, 18 k-points) on 4 vCPUs (AMD EPYC), summing to 14 min.", "r²SCAN DFPT permittivity and Born charges with their ground state (8 atoms, 256 k-points, further k-points of its own for the field's response): 63 s on 4 vCPUs (AMD EPYC).", "phono3py and FourPhonon, phonon Boltzmann transport with three-phonon scattering and randomly sampled four-phonon processes, after a fit of force constants to given forces (8 atoms, 1,331 three-phonon q-points): 54 s on 16 vCPUs (AMD EPYC).", "Together these used 3.8 vCPU-hours."]}}